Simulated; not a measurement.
{"formula": "Sc2Ni3Rh3", "space_group": "Pmmm", "property": "orbital make-up of the electronic states", "method": {"name": "r²SCAN, with Löwdin's projections of the states", "program": "our DFT code", "known_error": "In our tests on 61 crystals, our DFT code and VASP agreed within 0.05 eV on a centre and 1 point on a share nine times in ten, but another choice of orbitals often changes a share by 10 to 60% of itself, and typically moves a centre by 0.1 eV, or by 0.3 for an early metal's d and 0.7 for a metal's p."}, "notes": ["Our DFT code projects the states on free atoms' orbitals, made orthogonal by Löwdin's method, and our own script averages over energy, so counts and shares are approximate.", "A shell's centre is the mean energy of the middle 80% of its filled states, over all its element's atoms, and its marks are the means around their 10% and 90% points. Its count includes its share of the bonds, so a formally empty shell has one too.", "Energies are from the Fermi level, and states are counted down to −12 eV, or −17 for Sc 3d. A shell may have gaps between its marks, so its centre is a mean and needn't be a level. Weight in a distant band can pull a mark far out, and the centre too.", "Densities of states are of both spins, and are converged to about 5%, except beside narrow peaks and in dips. Those at the Fermi level are averaged over about 0.1 eV, so beside a steep edge they take in its tail.", "The rest of the states lies in shells that aren't named, such as most elements' outer s, or in no orbital, as between the atoms. Most metals' empty p shells aren't projected on, so their neighbours' counts and shares take in part of that weight.", "The d shell of Sc is wide enough to take in part of the neighbours' states, so its weight in the filled states and at the Fermi level can be too high.", "The remaining notes are on the crystal's structure and ground state.", "r²SCAN can give a metal moments that are too large, or that the real one lacks, and can choose the wrong order."], "structure": {"cell": {"a": 3.831, "b": 3.883, "c": 7.393}, "sites": [["Sc", "2q", 0, 0, 0.248], ["Ni", "1e", 0, 0.5, 0], ["Ni", "2t", 0.5, 0.5, 0.2436], ["Rh", "1b", 0.5, 0, 0], ["Rh", "1d", 0.5, 0, 0.5], ["Rh", "1g", 0, 0.5, 0.5]], "relaxed_in": "r²SCAN", "starting_structure": "a calculated one from the Alexandria database"}, "values": {"filled_shells": {"Sc 3d": {"electrons_per_atom": 1.9, "centre_eV": -2.48, "lower_mark_eV": -4.4, "upper_mark_eV": -0.5}, "Ni 3d": {"electrons_per_atom": 8.8, "centre_eV": -1.74, "lower_mark_eV": -3.4, "upper_mark_eV": -0.6}, "Rh 4d": {"electrons_per_atom": 8.4, "centre_eV": -2.49, "lower_mark_eV": -4.2, "upper_mark_eV": -0.7}}, "states_at_the_fermi_level_per_eV_per_atom": 0.78, "mean_states_per_eV_per_atom_in_ranges_from_the_fermi_level": {"−1.5 to 0 eV": 1.81, "−0.3 to 0 eV": 1.03, "0 to 0.3 eV": 0.65, "0 to 1.5 eV": 0.4}, "shares_at_the_fermi_level_percent": {"Rh 4d": 36, "Ni 3d": 33, "Sc 3d": 12, "the rest": 19}, "states_at_the_fermi_level_per_eV_per_atom_of_its_element": {"Sc 3d": 0.37, "Ni 3d": 0.69, "Rh 4d": 0.76}}, "ground_state": {"method": "r²SCAN", "program": "our DFT code", "energy_above_hull_meV_per_atom": 55, "magnetic_order": "ferromagnetic"}, "notes_on_the_results": {"notes": ["Within 1.5 eV of the Fermi level the density of states, per eV and atom and averaged over about 0.1 eV, is highest (2.61) at −1.25 eV. Within 1.5 eV of the Fermi level it is lowest (0.085) at +1.30 eV."]}, "run_times": {"this_property": ["Our DFT code, r²SCAN single point with density of states (8 atoms, 405 k-points, 2,601-point k-mesh for the density of states, spin-polarised): 44 s on 16 vCPUs (AMD EPYC)."]}}